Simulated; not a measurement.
{"formula": "Ca2In", "space_group": "P6_3/mmc", "property": "optical response and colour of a metal", "method": {"name": "r²SCAN", "program": "dft", "known_error": "In our tests on 21 metals, its reflectance near 633 nm missed the measured one by 4 percentage points in the median, but by 19 to 28 in copper, TiN and AuAl₂, and in an earlier test by 38 in VN."}, "notes": ["The spectrum is that of independent particles, without local fields or spin–orbit coupling. The free electrons' damping isn't calculated, but taken as 0.1 eV. The transitions between bands are smeared by 0.1 eV, and their lifetimes, which would smooth peaks and dips, are left out.", "A reflectance is a flat surface's at normal incidence, and the colour is that of its mirror reflection in daylight. They and ε are means over polarisations. The film is free-standing and has that mean ε, and the sunlight is AM1.5G. The sphere is far smaller than the wavelength, and a value for a range is a mean over photon energy.", "The lowest plasmon is taken as the first energy at which ε₁ rises through zero with an ε₂ under 2, or under 5 if that zero is sharp. The strongest peak of energy loss can lie far higher. Over 8 eV ε₁ often grazes zero, so the plasmon can be many eV wide, and another zero could have counted. Its energy hasn't been tested against measurement."], "values": {"unscreened_plasma_energy_of_free_electrons_eV": 3.06, "least_unscreened_plasma_energy_over_polarisations_eV": 2.42, "polarisation_of_plasmon_and_onset": "along c", "lowest_plasmon_eV": 10.56, "interband_onset_eV": null, "reflectance_percent": {"450 nm": 52, "550 nm": 61, "633 nm": 62, "650 nm": 62}, "permittivity_at_633_nm": {"ε1": -7.7, "ε2": 15}, "interband_ε2": {"0.5 eV": 18, "0.75 eV": 25, "1 eV": 24, "1.25 eV": 24, "1.5 eV": 26, "2 eV": 14, "3 eV": 5.5, "5 eV": 3.8}, "plasmonic_quality_−ε1/ε2_at_633_nm": 0.51, "colour_CIELAB": {"L*": 82, "a*": -3, "b*": 9, "C*": 10}, "sunlight_absorbed_by_an_opaque_piece_percent": 43, "daylight_through_a_10_nm_film_percent": 36, "width_of_hyperbolic_range_eV": 0.0, "absorption_of_a_small_sphere_in_water_um2_per_um3": {"400 to 700 nm": 34, "700 to 1350 nm": 5.4}, "mean_interband_ε2_from_800_to_2500_nm": 24}, "structure": {"cell": {"a": 5.547, "c": 7.137}, "sites": [["Ca", "2a", 0, 0, 0], ["Ca", "2c", "1/3", "2/3", 0.25], ["In", "2d", "1/3", "2/3", 0.75]], "relaxed_in": "r²SCAN", "starting_structure": "a calculated one from the Alexandria database"}, "ground_state": {"method": "r²SCAN", "program": "dft", "energy_above_hull_meV_per_atom": 26, "magnetic_order": "none"}, "notes_on_the_results": {"notes": ["The free electrons' plasma energy is 3.06 eV (2.4 across c and 4.0 along c). The plasmon is given for light polarised along c, where the crystal conducts best. That polarisation's ε₁ first rises through zero at 0.70 eV, but with an ε₂ of 21 that is too damped to count as a plasmon. The lowest zero that is sharp, or has little loss, is the plasmon at 10.56 eV.", "Up to 8 eV, the mean ε₂ of the transitions between bands has local peaks of 26 at 1.5 eV and 2.6 at 6.8 eV. For light polarised along c, the ε₂ of the transitions between bands is already over 1 at 0.3 eV, the lowest energy that is looked at, so no onset is given. A clear window, in which it stays under 1 just above the plasmon, is looked for only where the plasmon lies under 5 eV.", "At 633 nm, by axis, ε is −5.9 + 17i across c and −11 + 12i along c. Depending on the polarisation, it reflects 59% across c and 69% along c, a contrast of 11 points by the unrounded values.", "Between 0.5 and 5 eV, a small sphere of it in water absorbs with its most prominent peak at 2.80 eV, where its cross-section for each volume is 70 μm² per μm³ and ε is −3.1 + 2.4i for the polarisation that absorbs most. By 5 eV that cross-section has risen further, to 108. The sphere's plasmon needs ε₁ near −3.5 and a small ε₂.", "From 3.11 eV to 3.87 eV, ε₁ is negative for one polarisation and positive for another, and that is the widest of several such stretches. But to count as hyperbolic it has to be larger in size than ε₂ in both, and no such range is 0.05 eV wide. Within that stretch it comes nearest at 3.40 eV, where ε is −2.2 + 6.9i across c and 1.4 + 4.5i along c.", "The remaining notes are on the crystal's structure and ground state.", "The crystal lies 26 meV per atom above another structure of this formula, a measured one (COD 7222694) in space group Pnma."]}, "run_times": {"this_property": ["r²SCAN single point with independent-particle optics (6 atoms, 384 k-points, 106 bands, k·p interpolation between the k-points): 52 s on 4 vCPUs (Intel Xeon)."]}}